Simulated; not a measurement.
{"formula": "La2RuCu3Sn4", "space_group": "P-4m2", "property": "Mössbauer parameters", "of": {"nucleus": "99Ru"}, "method": {"name": "r²SCAN", "program": "dft", "known_error": "In our tests its isomer shifts missed 11 measured ones by 0.06 mm/s on average, of a range of 1.9."}, "notes": ["The parameters are for atoms at rest. Velocities are for the γ ray of 89.4 keV. The coupling is eQVzz, for the excited level's tabulated quadrupole moment Q of +231 mb (Stone, IAEA, INDC(NDS)-0833, 2021).", "The hyperfine field rests on the calculated magnetic order, leaves out its orbital and dipolar parts, which can be as large, and isn't given as a value. In our tests on two oxides, with parallel spins, it was 0.9 and 2.9 times the measured one.", "The isomer shift is against Ru metal, from the density at the nucleus by a straight line that is fitted to the measured shifts of 11 sites. Four of those are complex ions, which we calculated in salts of our own choice. We haven't compared this nucleus's calculated couplings with measured ones.", "Spin–orbit coupling is left out, which can move the gradients at and beside Sn. In our tests it moved some heavy elements' by next to nothing, and Bi's in Bi₂Se₃ by over half.", "The gradients are those of the magnetic state, whose order, uneven filling of the orbitals or slight distortion can give a site a gradient or an asymmetry that the structure's symmetry forbids.", "The remaining notes are on the crystal's structure and ground state.", "The magnetic orders were compared without spin–orbit coupling, which is strong on Ru, and can change which is lowest."], "caution": "The crystal's structure or ground state is in some doubt; see the notes after the results.", "values": {"sites": {"Ru": {"isomer_shift_mm_per_s": -0.48, "quadrupole_coupling_mm_per_s": -0.52, "Vzz_1e21_V_per_m2": -6.69, "asymmetry": 0, "Vzz_axis": "along c", "contact_hyperfine_field_T": null}}}, "structure": {"cell": {"a": 4.508, "c": 10.668}, "sites": [["La", "2g", 0, 0.5, 0.2423], ["Ru", "1a", 0, 0, 0], ["Cu", "1b", 0.5, 0.5, 0], ["Cu", "2g", 0, 0.5, 0.6316], ["Sn", "1c", 0.5, 0.5, 0.5], ["Sn", "1d", 0, 0, 0.5], ["Sn", "2g", 0, 0.5, 0.8714]], "relaxed_in": "r²SCAN", "starting_structure": "a calculated one from the Alexandria database"}, "ground_state": {"method": "r²SCAN", "program": "dft", "energy_above_hull_meV_per_atom": 53, "magnetic_order": "antiferromagnetic"}, "notes_on_the_results": {"notes": ["At Ru the calculation gives a contact hyperfine field of size 14.4 T.", "By Löwdin's projections, Ru's d orbitals hold 7.52 electrons, and dxy + dx²−y² − (dxz + dyz)/2 − dz² is −0.15, with z along the axis of Vzz. These counts move charge from anions to cations, so they compare only between sites with like neighbours, and to about 0.03 electron. A positive imbalance makes Vzz more positive, but uneven p orbitals, which aren't counted, often outweigh it.", "The remaining notes are on the crystal's structure and ground state.", "Only some starts reach its moments, and DFT often gives such a metal moments that the real one lacks, so this one's may not be real."]}, "run_times": {"this_property": ["r²SCAN single point with electric field gradients, 2 runs (20 atoms, spin-polarised): 61 s (243 k-points) and 90 s (400 k-points) on 16 vCPUs (AMD EPYC).", "r²SCAN single point (20 atoms, 243 k-points, spin-polarised): 60 s on 16 vCPUs (AMD EPYC).", "Together these used 56 vCPU-minutes."]}}